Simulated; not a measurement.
{"formula": "Ba2Cu3InGe4", "space_group": "P-4m2", "property": "electric field gradients and quadrupole couplings", "method": {"name": "r²SCAN", "program": "dft", "known_error": "In our tests on 74 crystals, 83 quadrupole couplings of various elements lay typically 10% from the measured ones, and within 25% four times in five, though small ones can be far off."}, "notes": ["The gradients are for atoms at rest. Vzz is the tensor's principal value of largest size. A coupling is the size of eQVzz/h, for the isotope's tabulated quadrupole moment Q (Stone, IAEA, INDC(NDS)-0833, 2021). A site's number counts its element's sites in the structure's order.", "Spin–orbit coupling is left out, which can move the gradients at and beside In. In our tests it moved some heavy elements' by next to nothing, and Bi's in Bi₂Se₃ by over half."], "caution": "Some of these results are doubtful; see the notes after them.", "values": {"sites": {"Ba": {"Vzz_1e21_V_per_m2": 4.44, "asymmetry": 0.82, "isotope": "137Ba", "quadrupole_coupling_size_MHz": 25.3, "highest_NQR_line_MHz": 14.0}, "Cu1": {"Vzz_1e21_V_per_m2": -1.07, "asymmetry": 0.0, "Vzz_axis": "along c", "isotope": "63Cu", "quadrupole_coupling_size_MHz": 5.72, "highest_NQR_line_MHz": 2.86}, "Cu2": {"Vzz_1e21_V_per_m2": -0.98, "asymmetry": 0.22, "Vzz_axis": "along c (towards a neighbouring Ge)", "isotope": "63Cu", "quadrupole_coupling_size_MHz": 5.24, "highest_NQR_line_MHz": 2.64}, "In": {"Vzz_1e21_V_per_m2": -4.98, "asymmetry": 0.0, "isotope": "115In", "quadrupole_coupling_size_MHz": 93.0, "highest_NQR_line_MHz": 15.5}, "Ge1": {"Vzz_1e21_V_per_m2": -13.2, "asymmetry": 0.0, "isotope": "73Ge", "quadrupole_coupling_size_MHz": 62.6, "highest_NQR_line_MHz": 10.4}, "Ge2": {"Vzz_1e21_V_per_m2": -13.0, "asymmetry": 0.0, "isotope": "73Ge", "quadrupole_coupling_size_MHz": 61.5, "highest_NQR_line_MHz": 10.3}, "Ge3": {"Vzz_1e21_V_per_m2": 2.15, "asymmetry": 0.84, "isotope": "73Ge", "quadrupole_coupling_size_MHz": 10.2, "highest_NQR_line_MHz": 1.6}}}, "structure": {"cell": {"a": 4.416, "c": 10.884}, "sites": [["Ba", "2g", 0, 0.5, 0.2606], ["Cu", "1a", 0, 0, 0], ["Cu", "2g", 0, 0.5, 0.6161], ["In", "1b", 0.5, 0.5, 0], ["Ge", "1c", 0.5, 0.5, 0.5], ["Ge", "1d", 0, 0, 0.5], ["Ge", "2g", 0, 0.5, 0.8545]], "relaxed_in": "r²SCAN", "starting_structure": "a guess, made by putting other elements into a known structure and scaling its cell"}, "ground_state": {"method": "r²SCAN", "program": "dft", "energy_above_hull_meV_per_atom": 58, "magnetic_order": "none"}, "notes_on_the_results": {"notes": ["At Cu2, a coarser mesh of k-points changes the gradient by 7%.", "By Löwdin's projections, Cu1's d orbitals hold 9.74 electrons, and dxy + dx²−y² − (dxz + dyz)/2 − dz² is +0.02, with z along the axis of Vzz; Cu2's d orbitals hold 9.68 electrons, and dxy + dx²−y² − (dxz + dyz)/2 − dz² is −0.03, with z along the axis of Vzz. These counts move charge from anions to cations, so they compare only between sites with like neighbours, and to about 0.03 electron. A positive imbalance makes Vzz more positive, but uneven p orbitals, which aren't counted, often outweigh it.", "At Ba, In, Ge1, Ge2 and Ge3, a coarser mesh of k-points may change the gradient by up to a quarter, or by 0.04 × 10²¹ V/m² where it is small.", "Where the asymmetry is near 1, Vzz's sign and axis say little."]}, "run_times": {"this_property": ["r²SCAN single point with electric field gradients (10 atoms, 1,960 k-points): 33 s on 16 vCPUs (AMD EPYC).", "r²SCAN single point with electric field gradients (10 atoms, 800 k-points): 64 s on 4 vCPUs (AMD EPYC).", "r²SCAN single point (10 atoms, 384 k-points): 56 s on 4 vCPUs (AMD EPYC).", "Together these used 17 vCPU-minutes."]}}